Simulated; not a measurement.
{"property": "core-level binding energies and their shifts (XPS)", "surface": "bare Ir(111)", "species": "What this step leaves on the surface.", "step": "Ligand's decomposition on a metal, on bare Ir(111): first Et is adsorbed alone; and in this step it breaks at its C–H bond", "equation": "Et* → CH₂=CH₂* + H*", "notation": "A star marks what is bound to the surface.", "molecules": ["C₂H₆, ethane"], "series": ["Core levels after a step on several surfaces: first Et is adsorbed alone; and in this step it breaks at its C–H bond, changing the surface", "Core levels after a step on bare Ir(111): first L is adsorbed alone; and in this step it breaks at its C–H bond, changing the ligand L"], "slab": "The slab was cut from the bulk crystal, with 4 atomic layers. The lowest 2 are held at the bulk's places. Here its cell has 64 Ir, 2 C and 5 H in all, on 1.02 nm², which makes 0.98 of the added species per nm².", "definition": "A binding energy is the energy that takes one electron out of that atom's core shell, with the other electrons relaxed and the nuclei held, as in the main line of an X-ray photoelectron spectrum (XPS). It counts from the Fermi level. For a shift from a gas, the clean face's work function is added. A shift is this line less the other, so that a positive one is a higher binding energy. Its initial-state part is the change in the depth of the shell's Kohn–Sham level without a hole, and its final-state part is the rest, which is negative where the hole is better screened. Satellites, multiplets and vibrations are left out.", "method": "Plane-wave PAW DFT in VASP 6.6.1, in r²SCAN, RPBE and PBEsol, all on that one structure, with a cutoff of 450 eV, real-space projectors, Gaussian smearing of 0.15 eV, a shifted 3×3 mesh, and the Coulomb kernel cut off across the vacuum. The PAW files are Ir, C and H. Each energy is the difference of two self-consistent total energies, with and without the hole (ΔSCF). The hole is spherical and has no spin, and the rest of the core is frozen. The runs have no spin. The electron goes to the Fermi level. Our own classical correction, for a charge and its mirror image with the calculated dipole, takes out the repulsion of the hole's periodic images. Charges are Bader's, from critic2, and count the hole's own. They're only a rough guide to a shift, since a hole makes its atom's basin swell, and the border between two atoms of one element moves easily. So a species' gain of Bader electrons overstates what the hole draws from the slab, most of all where its atom is bonded to the surface. A bond here is a distance within about 0.4 Å of the sum of two covalent radii.", "scale": "The calculation gives only differences, so each functional is made to match one measured line of each element, which no shift depends on: C 1s at 290.84 eV in CH4 gas (as given by Wang and Chong, 2025); Ir 4f7/2 at 60.8 eV from the Fermi level in iridium (as given by the X-Ray Data Booklet).", "known_errors": "Our lab check was on faces of metals, clean and with atoms or small molecules. r²SCAN missed 19 measured shifts of the substrate's own top atoms by 0.07 eV on average, or 20% of their mean size (RPBE by 0.06 eV and PBEsol by 0.06 eV), and by 0.1 at most, and had the right sign in 15 of the 15 of 0.2 eV or more. It missed 34 binding energies by 0.20 eV on average, or 0.05% (RPBE by 0.26 eV and PBEsol by 0.27 eV), and by 0.7 at most. In a change of those from one species or surface to another it missed by 0.29 eV, or 23% of the changes' mean size. That met our own marks. On the molecules by which we chose the PAW files, r²SCAN's shifts differed on average from those of all-electron PySCF, whose whole core relaxes, by 0.05 eV for C (1%; 10 molecules; 0.03 eV in the final-state part alone). No all-electron calculation has tested the frozen core of Ir. In tests on Al, Cu or Ru, a line moved by 0.02 eV on average and 0.07 at most with the holes twice as far apart, at the same coverage (6 holes, in PBEsol); by 0.01 eV on average and 0.02 at most with a finer k-mesh (6 holes, in PBEsol); by 0.04 eV on average and 0.14 at most with a cutoff of 600 eV and exact projectors (6 holes, in r²SCAN). At the top of a tall species the holes' distance moved one by 0.11 eV. No thicker slab of a metal was tested. No shift of a surface species from a free molecule was checked against measurements, and such a one also has the error of the face's vacuum level. The lines are for this coverage, and include the field of the species in the other cells. In three PBEsol tests outside metals, a quarter of the coverage moved a line by 0.14 to 0.37 eV, or 14 to 27% of the species' change to the vacuum level. A line also depends on its structure: bonds 0.02 Å shorter moved one molecule's Hf 4f by 0.22 eV.", "substrate": {"about": "Its own lines are of a hole in a supercell of 64 atoms of the bulk crystal, at the slab's calculated lattice. The scales' crystals have lattices of their own, so even a pure metal's line can differ a little from the one that sets its scale.", "binding_energy_eV": {"Ir 4f7/2": {"r²SCAN": 60.81, "RPBE": 60.81, "PBEsol": 60.81}}, "clean_face's_work_function_eV": {"r²SCAN": 5.56, "RPBE": 5.35, "PBEsol": 5.64}, "work_function_with_the_species_in_r²SCAN_eV": 5.15}, "lines": [{"line": "C 1s", "atom": "C1", "which_is": "C in C2H4, bonded to 2 H and C, and to Ir of the surface", "atoms_like_it_with_itself": 2, "bond_lengths_ang": {"H": [1.09, 1.09], "C": [1.49], "surface Ir": [2.13]}, "height_over_the_clean_face's_outermost_heavy_atom_ang": 2.2, "binding_energy_eV": {"r²SCAN": 282.95, "RPBE": 283.06, "PBEsol": 283.12}, "shifts": [{"from": "free C2H6's C bonded to 3 H and C", "eV": {"r²SCAN": -2.21, "RPBE": -2.29, "PBEsol": -2.0}, "initial-state_part_in_r²SCAN_eV": 1.58, "final-state_part_in_r²SCAN_eV": -3.79}], "in_r²SCAN": {"bader_charge_without_and_with_the_hole_e": [-0.11, -1.09], "species'_gain_of_bader_electrons_with_the_hole": 0.8, "correction_for_the_hole's_images_already_included_eV": -0.02}}, {"line": "Ir 4f7/2", "atom": "Ir2", "which_is": "surface Ir bonded to 9 Ir, and to C of the species", "atoms_like_it_with_itself": 2, "bond_lengths_ang": {"Ir": "2.69 to 2.76", "species C": [2.14]}, "height_over_the_clean_face's_outermost_heavy_atom_ang": 0.1, "binding_energy_eV": {"r²SCAN": 60.44, "RPBE": 60.45, "PBEsol": 60.45}, "shifts": [{"from": "the substrate's own line", "eV": {"r²SCAN": -0.37, "RPBE": -0.36, "PBEsol": -0.35}, "initial-state_part_in_r²SCAN_eV": -0.47, "final-state_part_in_r²SCAN_eV": 0.1}], "in_r²SCAN": {"bader_charge_without_and_with_the_hole_e": [0.06, -0.12], "correction_for_the_hole's_images_already_included_eV": 0.0}}, {"line": "Ir 4f7/2", "atom": "Ir3", "which_is": "surface Ir bonded to H and 9 Ir", "atoms_like_it_with_itself": 1, "bond_lengths_ang": {"H": [1.59], "Ir": "2.71 to 2.74"}, "height_over_the_clean_face's_outermost_heavy_atom_ang": 0.1, "binding_energy_eV": {"r²SCAN": 60.56, "RPBE": 60.56, "PBEsol": 60.53}, "shifts": [{"from": "the substrate's own line", "eV": {"r²SCAN": -0.25, "RPBE": -0.25, "PBEsol": -0.27}, "initial-state_part_in_r²SCAN_eV": -0.41, "final-state_part_in_r²SCAN_eV": 0.16}], "in_r²SCAN": {"bader_charge_without_and_with_the_hole_e": [-0.03, -0.22], "correction_for_the_hole's_images_already_included_eV": 0.0}}], "agreement_of_the_functionals": {"shifts_whose_sign_they_agree_on": 3, "shifts_whose_sign_they_disagree_on": 0, "their_mean_span": "0.11 eV, or 12% of the shifts' mean size"}, "clean_face's_top_atoms'_binding_energies_in_r²SCAN_eV": ["Ir bonded to 9 Ir, 0.0 Å deep: 60.34", "Ir bonded to 12 Ir, 2.2 Å deep: 60.96"], "structure": {"about": "In Å, with z along the outward normal. The atoms with lines are numbered, and the rest of the species and the slab's nearest atoms follow.", "cell_ang": [[10.844, 0.0, 0.0], [-5.422, 9.391, 0.0], [0.0, 0.0, 20.0]], "atoms": ["C1 0.00 0.00 0.00", "Ir2 1.05 1.83 -2.04", "Ir3 3.76 6.52 -2.07", "C 0.72 1.31 0.01", "H 1.71 1.28 0.45", "H 0.13 2.13 0.43", "H -1.00 0.03 0.44", "H 0.58 -0.82 0.42", "H 3.77 6.51 -0.48", "Ir -0.30 -0.50 -2.05", "Ir 2.40 4.17 -2.15", "Ir -0.31 4.19 -2.15", "Ir 1.04 6.52 -2.15", "Ir 5.12 4.17 -2.15", "Ir 5.11 7.32 -4.30", "Ir 3.76 4.97 -4.31", "Ir 2.42 7.31 -4.32", "Ir 6.49 6.52 -2.15", "Ir 3.77 1.83 -2.15", "Ir 2.39 8.88 -2.15", "Ir -1.69 1.85 -2.17", "Ir -0.29 2.60 -4.31", "Ir 1.04 0.27 -4.30", "Ir 2.45 -0.54 -2.16", "Ir 2.40 2.61 -4.31"]}, "run_times": ["the ground state of a slab in VASP, in PBEsol and then RPBE and then r²SCAN (71 atoms): 1,678 s on 16 vCPUs (Intel Xeon).", "a core hole of a slab in VASP, in PBEsol and then RPBE and then r²SCAN, 3 runs (71 atoms): 2,131 to 2,790 s each on 16 vCPUs (AMD EPYC, Intel Xeon)."]}